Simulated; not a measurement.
{"formula": "Si2ON2", "space_group": "Cmc2_1", "property": "thermal expansion", "method": {"name": "the quasi-harmonic approximation to first order (Grüneisen's relation), by finite displacements in r²SCAN", "program": "The DFT code for the forces and stresses, with our own scripts for the phonons and their sums", "known_error": "In our test of r²SCAN on 31 insulators without moments, mostly simple and all bonded in three dimensions, the mean coefficient near 300 K was typically 9% from the measured one, and nine in ten were within 20%, while the seven whose axes were compared, all uniaxial, were typically 1 × 10⁻⁶/K off along an axis and 4 at worst, which a crystal that expands more may exceed."}, "notes": ["The phonons are frozen waves at 6 special wavevectors, in supercells of up to 40 atoms, with the crystal pulled and pushed by up to 0.8%.", "The modes and the stiffness are kept as at 0 K, so above 300 K a real crystal's coefficient usually rises further than these do.", "The full quasi-harmonic approximation, which lets the crystal soften as it swells, tends to overshoot in insulators. Here it takes each frequency as a straight line in the strain, which raised its value by 1 to 8% in our test on seven cubic crystals.", "Left out are defects, melting and other changes of phase, and any anharmonicity beyond the modes' shift with strain.", "A mean coefficient is over the directions, and at one temperature unless a range is named. The bulk moduli are Reuss's bound. Those at 0 and 300 K are the static lattice's at those temperatures' volumes, so they have only the softening that comes from swelling. The modes are grouped by frequency, and their Grüneisen parameters are weighted by heat capacity. Those, the thermal pressures and any compliances are at the volume of 0 K with zero-point motion, and the mean coefficient is the thermal pressure over three times the modulus there.", "The remaining notes are on the crystal's structure and ground state.", "The gap in r²SCAN is typically 20 to 30% too narrow, by our tests."], "values": {"mean_linear_expansion_at_300_K_1e-6_per_K": 1.1, "expansion_by_axis_at_300_K_1e-6_per_K": {"a": -0.5, "b": 2.2, "c": 1.7}, "thermal_pressure_by_axis_at_300_K_MPa_per_K": {"a": 0.12, "b": 0.57, "c": 0.62}, "compliances_at_0_K_per_TPa": {"S11": 3.38, "S22": 4.32, "S33": 3.05, "S12": -1.08, "S13": -0.44, "S23": -0.28}, "mean_linear_expansion_by_temperature_1e-6_per_K": {"100 K": -0.2, "200 K": 0.3, "300 K": 1.1, "400 K": 1.8, "500 K": 2.3, "700 K": 2.9, "1000 K": 3.3, "1300 K": 3.5}, "mean_linear_expansion_from_300_to_1000_K_1e-6_per_K": 2.6, "fully_quasi_harmonic_expansion_at_300_K_1e-6_per_K": 1.1, "mean_gruneisen_parameter_at_300_K": 0.25, "mean_frequency_by_third_of_the_modes_cm-1": {"lowest": 264, "middle": 565, "highest": 991}, "gruneisen_parameter_by_third_of_the_modes": {"lowest": 0.0, "middle": 0.5, "highest": 0.9}, "part_of_mean_expansion_by_third_of_the_modes_1e-6_per_K": {"lowest": -0.1, "middle": 0.7, "highest": 0.5}, "thermal_pressure_at_300_K_MPa_per_K": 0.47, "zero_point_swelling_percent_of_volume": 0.72, "volume_at_300_K_Å3_per_atom": 11.96, "density_at_300_K_g_per_cm3": 2.78, "static_bulk_modulus_GPa": 136, "bulk_modulus_at_0_K_GPa": 140, "bulk_modulus_at_300_K_GPa": 140, "heat_capacity_at_constant_pressure_at_300_K_J_per_K_mol_atoms": 13.6, "specific_heat_at_300_K_J_per_g_K": 0.679}, "measured": ["The measured linear thermal expansion is 2.86 × 10⁻⁶/K, from 293 to 473 K, by differential dilatometry, on a polycrystal sintered with 5% MgO (Glandus and Boch, Silicates Industriels, 1980).", "Measured: density 2.84 g/cm³ (sinoite).", "Measured: density 2.81 g/cm³ (orthorhombic, theoretical density).", "Measured: density 2.81 g/cm³ (orthorhombic, theoretical (full) density).", "Measured: linear thermal expansion coefficient 4.3 10⁻⁶/K (ceramic, 298 to 1273 K).", "Measured: linear thermal expansion coefficient 3.55 10⁻⁶/K (polycrystal, 100% dense, 293 to 1073 K, differential dilatometry).", "Measured: volume 11.76 Å³/atom (diffraction).", "Measured: volume 11.82 Å³/atom (diffraction).", "Measured: volume 11.70 Å³/atom (diffraction)."], "structure": {"cell": {"a": 8.885, "b": 5.502, "c": 4.856}, "sites": [["Si", "8b", 0.1768, 0.1506, 0], ["O", "4a", 0, 0.2108, 0.0513], ["N", "8b", 0.2183, 0.1241, 0.6552]], "relaxed_in": "r²SCAN", "starting_structure": "a measured one from the Crystallography Open Database"}, "ground_state": {"method": "r²SCAN", "program": "dft", "energy_above_hull_meV_per_atom": 0, "magnetic_order": "none"}, "notes_on_the_results": {"notes": ["As a check, a set that samples the zone more coarsely (3 special wavevectors, in supercells of up to 40 atoms) gives a mean coefficient of 1.1 × 10⁻⁶/K and a mean Grüneisen parameter of 0.25. Along an axis the two sets' coefficients differ by up to 0.1 × 10⁻⁶/K. Both sets were chosen by the learned potentials PET-OMAD and PET-MAD, which give 1.5 and 0.8 × 10⁻⁶/K for the mean coefficient, on structures that the potentials relaxed and DFT didn't.", "In the coarser set of wavevectors, the Grüneisen parameters of the groups of modes differ by up to 0.02, and their mean frequencies by up to 1%.", "Modes with a negative Grüneisen parameter, which stiffen as the crystal swells, take 0.5 × 10⁻⁶/K from the mean coefficient, which is 30% of what the rest adds. In the coarser set that share is 27%. They lie at 179 cm⁻¹ on average, with 37% of their kinetic energy on Si.", "In DFT the crystal passes our test of stability at the wavevectors that give these numbers, near the volume that zero-point motion gives it. It is stable throughout the zone in the learned potentials PET-OMAD, PET-MAD and PET-OMat, on structures that the potentials relaxed and DFT didn't.", "A separate calculation of its harmonic spectrum, by frozen waves, found no imaginary mode at its own wavevectors."]}, "run_times": {"this_property": ["The learned potential PET-OMAD, relaxation, and quasi-harmonic phonons in supercells (10-atom unit cell): 94 s on 4 vCPUs (AMD EPYC).", "The learned potential PET-MAD, relaxation, and quasi-harmonic phonons in supercells (10-atom unit cell): 2.4 min on 4 vCPUs (AMD EPYC).", "The learned potential PET-OMat, relaxation, and quasi-harmonic phonons in supercells (10-atom unit cell): 2.8 min on 4 vCPUs (AMD EPYC).", "r²SCAN single point, 30 runs (10 atoms, 216 k-points): 5 to 15 s each on 4 vCPUs (AMD EPYC), summing to 3.3 min.", "r²SCAN single point, 906 runs (40 atoms): from 7 s (20 k-points) to 1.9 min (24 k-points) on 16 vCPUs, summing to 3.7 h.", "Together these used 60 vCPU-hours."]}}